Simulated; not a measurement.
{"formula": "NbFeRhPt", "space_group": "Pmmm", "property": "electric field gradients and quadrupole couplings", "method": {"name": "r²SCAN", "program": "dft", "known_error": "These runs use the DFT code's usual PAW data, as the ground state did."}, "notes": ["The gradients are for atoms at rest. Vzz is the tensor's principal value of largest size. A coupling is the size of eQVzz/h, for the isotope's tabulated quadrupole moment Q (Stone, IAEA, INDC(NDS)-0833, 2021).", "Spin–orbit coupling is left out, which can move the gradients at and beside Pt. In our tests it moved some heavy elements' by next to nothing, and Bi's in Bi₂Se₃ by over half.", "We haven't compared a gradient at Pt with measurement, so the known error doesn't cover it.", "The gradients are those of the magnetic state, whose order, uneven filling of the orbitals or slight distortion can give a site a gradient or an asymmetry that the structure's symmetry forbids. Where it makes a site's atoms differ, the largest is given. An NQR line leaves out the hyperfine field of that order, which would split it.", "The remaining notes are on the crystal's structure and ground state.", "r²SCAN puts the magnetic metals Cr, Fe and Co too low in energy beside many of their compounds, so one that has been made can seem unstable, most of all where that element is among its competing phases.", "r²SCAN can give a metal moments that are too large, or that the real one lacks, and can choose the wrong order."], "caution": "Some of these results are doubtful; see the notes after them.", "values": {"sites": {"Nb": {"Vzz_1e21_V_per_m2": -0.51, "asymmetry": 0.92, "isotope": "93Nb", "quadrupole_coupling_size_MHz": 3.95, "highest_NQR_line_MHz": 0.61}, "Fe": {"Vzz_1e21_V_per_m2": 4.06, "asymmetry": 0.26}, "Rh": {"Vzz_1e21_V_per_m2": -3.88, "asymmetry": 0.41}, "Pt": {"Vzz_1e21_V_per_m2": 6.29, "asymmetry": 0.21, "Vzz_axis": "along b"}}}, "structure": {"cell": {"a": 3.825, "b": 3.836, "c": 3.955}, "sites": [["Nb", "1a", 0, 0, 0], ["Fe", "1d", 0.5, 0, 0.5], ["Rh", "1f", 0.5, 0.5, 0], ["Pt", "1g", 0, 0.5, 0.5]], "relaxed_in": "r²SCAN", "starting_structure": "a calculated one from the Alexandria database"}, "ground_state": {"method": "r²SCAN", "program": "dft", "energy_above_hull_meV_per_atom": 27, "magnetic_order": "ferrimagnetic"}, "notes_on_the_results": {"notes": ["By Löwdin's projections in the DFT code, Pt's d orbitals hold 8.89 electrons, and dxy + dx²−y² − (dxz + dyz)/2 − dz² is +0.01, with z along the axis of Vzz. These counts move charge from anions to cations, so they compare only between sites with like neighbours, and to about 0.03 electron. A positive imbalance makes Vzz more positive, but uneven p orbitals, which aren't counted, often outweigh it.", "The gradient at Pt is what is left of large parts that cancel.", "At Nb, Fe and Rh, a coarser mesh of k-points may change the gradient by up to a quarter, or by 0.04 × 10²¹ V/m² where it is small.", "Where the asymmetry is near 1, Vzz's sign and axis say little."]}, "run_times": {"this_property": ["r²SCAN single point with electric field gradients (4 atoms, 16,800 k-points, spin-polarised): 6.1 min on 16 vCPUs (Intel Xeon).", "r²SCAN single point with electric field gradients on a coarser k-mesh as a check (4 atoms, 6,720 k-points, spin-polarised): 80 s on 16 vCPUs (Intel Xeon).", "r²SCAN single point (4 atoms, 3,456 k-points, spin-polarised): 39 s on 16 vCPUs (AMD EPYC).", "Together these used 2.1 vCPU-hours."]}}